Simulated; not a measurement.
{"formula": "ScHf3", "space_group": "P6_3/mmc", "property": "orbital make-up of the electronic states", "method": {"name": "r²SCAN, with Löwdin's projections of the states", "program": "our DFT code", "known_error": "In our tests on 61 crystals, our DFT code and VASP agreed within 0.05 eV on a centre and 1 point on a share nine times in ten, but another choice of orbitals often changes a share by 10 to 60% of itself, and typically moves a centre by 0.1 eV, or by 0.3 for an early metal's d and 0.7 for a metal's p."}, "notes": ["Our DFT code projects the states on free atoms' orbitals, made orthogonal by Löwdin's method, and our own script averages over energy, so counts and shares are approximate.", "A shell's centre is the mean energy of the middle 80% of its filled states, over all its element's atoms, and its marks are the means around their 10% and 90% points. Its count includes its share of the bonds, so a formally empty shell has one too.", "Energies are from the Fermi level, and states are counted down to −17 eV. A shell may have gaps between its marks, so its centre is a mean and needn't be a level. Weight in a distant band can pull a mark far out, and the centre too.", "Densities of states are of both spins, and are converged to about 5%, except beside narrow peaks and in dips. Those at the Fermi level are averaged over about 0.1 eV, so beside a steep edge they take in its tail.", "The rest of the states lies in shells that aren't named, such as most elements' outer s, or in no orbital, as between the atoms. Most metals' empty p shells aren't projected on, so their neighbours' counts and shares take in part of that weight.", "The d shell of Sc is wide enough to take in part of the neighbours' states, so its weight in the filled states and at the Fermi level can be too high.", "These states are calculated without spin–orbit coupling, which would split Hf 5d."], "structure": {"cell": {"a": 6.435, "c": 5.048}, "sites": [["Sc", "2c", "1/3", "2/3", 0.25], ["Hf", "6h", 0.8334, 0.6668, 0.25]], "relaxed_in": "r²SCAN", "starting_structure": "a calculated one from the Materials Project"}, "values": {"filled_shells": {"Sc 3d": {"electrons_per_atom": 1.8, "centre_eV": -1.34, "lower_mark_eV": -3.0, "upper_mark_eV": -0.3}, "Hf 5d": {"electrons_per_atom": 3.1, "centre_eV": -1.41, "lower_mark_eV": -3.0, "upper_mark_eV": -0.4}}, "states_at_the_fermi_level_per_eV_per_atom": 0.62, "mean_states_per_eV_per_atom_in_ranges_from_the_fermi_level": {"−1.5 to 0 eV": 1.17, "−0.3 to 0 eV": 0.69, "0 to 0.3 eV": 0.66, "0 to 1.5 eV": 1.22}, "shares_at_the_fermi_level_percent": {"Hf 5d": 69, "Sc 3d": 19, "the rest": 13}, "states_at_the_fermi_level_per_eV_per_atom_of_its_element": {"Sc 3d": 0.47, "Hf 5d": 0.57}}, "ground_state": {"method": "r²SCAN", "program": "our DFT code", "energy_above_hull_meV_per_atom": 11, "magnetic_order": "none"}, "notes_on_the_results": {"notes": ["Within 1.5 eV of the Fermi level the density of states, per eV and atom and averaged over about 0.1 eV, is highest (1.80) at +0.95 eV. Within 1.5 eV of the Fermi level it is lowest (0.59) at −0.10 eV."]}, "run_times": {"this_property": ["Our DFT code, r²SCAN single point with density of states (8 atoms, 7×7×7 k-mesh, 1,872-point k-mesh for the density of states): 91 s on 4 vCPUs (Intel Xeon)."]}}